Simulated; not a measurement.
{"material": "amorphous SiO₂/largely crystalline HfO₂ with an oxide layer of 75% Nd and 25% Sm", "family": "dipole layers between amorphous silica and largely crystalline hafnia", "design": {"dopant": "Sm", "codopant": "Nd", "share": 75}, "added_cations_1e14_per_cm2": {"Nd": 5.44, "Sm": 1.81}, "method": "Learned potentials made this structure. NEP89 quenched the two films, and PET-MAD relaxed them, and then, with every mass set to 25 u, melted the middle of the stack at 5000 K, held it at 3200 K for 4.5 ps, cooled it to 1400 K in 9 ps and then to 100 K, and relaxed it. r²SCAN in our DFT code at 500 eV (PAW, Γ point, dipole correction) then relaxed it for up to 12 steps, towards 0.12 eV/Å. Atoms tagged 0 stayed where the potentials put them, and those tagged 2 moved as one body. The undoped stacks' and crystalline oxides' values were calculated beforehand in our DFT code, with the same PAW files. A threshold shift is the vacuum step of a blank, which is the same stack with a layer of HfO₂, less this stack's. The learned potential is poor for open 4f shells, so it melted La in place of Nd, and only the DFT relaxation tells the two apart. There Nd is trivalent, with its 4f electrons held in the core, so their levels are left out of the gap. The learned potential is poor for open 4f shells, so it melted Y in place of Sm, and only the DFT relaxation tells the two apart. There Sm is trivalent, with its 4f electrons held in the core, so their levels are left out of the gap.", "check_against_measurements": "This method missed its check: for six elements, differences between mean shifts were 0.32 V off, where 0.25 was allowed and predicting no change gives 0.44. That supports a large change's direction, and not its size. The other quantities are unchecked. No measured shift was compared for Nd. No measured shift was compared for Sm.", "limits": "There is no silicon channel, gate metal or fixed charge, and the layer was put at the interface by hand. The potentials have no explicit long-range electrostatics. PET-MAD's energies favour large dipoles more than r²SCAN's do, so it probably exaggerates differences between layers. The slab's free faces can set its gap. The melt's height is fixed by an assumed volume for each oxide, which the added thickness mostly repeats.", "note": "This is one small glass. Its step scatters from glass to glass by 0.6 to 1.2 V, depending on the layer, so only the mean of many is a prediction. A state's shares are as our DFT code divides it among the atoms, and another division would give other shares.", "caution": "Some of these results are doubtful; see the notes after them.", "zero_of_the_shifts": "The blank only adds HfO₂ to HfO₂, which should shift nothing, yet its vacuum step lies 0.26 ± 0.05 V from that of the stack with no layer, for an unknown cause. So the zero of these shifts is unsure by about that much, and those from the blank were mostly more negative than the measured ones.", "threshold_shift_of_all_cells_V": {"mean": -0.48, "standard_error": 0.07, "cells": 128, "mean_from_the_stack_with_no_layer": -0.215}, "r2SCAN": {"vacuum_step_hafnia_less_silica_eV": -1.031, "slab_gap_eV": 3.556, "highest_filled_state_shares": {"Si": 0.0, "O": 0.94, "Hf": 0.06, "Sm": 0.0, "Nd": 0.0}, "lowest_empty_state_shares": {"Si": 0.0, "O": 0.39, "Hf": 0.61, "Sm": 0.0, "Nd": 0.0}, "threshold_shift_V": -0.129, "largest_force_left_eV_per_angstrom": 0.069, "dopants": {"Nd": {"effective_coordination_number": 5.91, "oxygen_bond_angstrom": 2.409, "share_of_its_oxygens_on_Si": 0.53, "share_of_its_oxygens_on_Hf": 0.75}, "Sm": {"effective_coordination_number": 5.62, "oxygen_bond_angstrom": 2.32, "share_of_its_oxygens_on_Si": 0.15, "share_of_its_oxygens_on_Hf": 0.92}}, "Si_O_Si_bridges": 38, "oxygens_on_one_Si": 20, "O_O_bonds": 0}, "structure_from_the_learned_potentials": {"cell_angstrom": [10.5, 10.5, 30.0], "elements": "Si Si O O Si O Si O Si Si O O O O O O Si O O Si O O Si O O O O O Si O O O O Si O O Si Si O O Si O Si Si O O Si Si O O O O O O Si O O O O O O O Si O O Si O Si Si O O Si O O O O O O Hf O Hf O O O Hf O O O O O O O Hf O O Hf O O O Hf O Hf Hf Hf Hf O Hf O Hf Hf O Hf O O O O O Hf O O Hf Hf O O Hf Hf O O O O O O O O O Hf Hf O O O Hf O Hf Hf O Sm O Nd O Nd O O Nd O O Sm Nd Nd O O Nd O O O", "tags": "01010000111000011101111001001111111001100001110001010110001110011110111022211112211121111122122211112122122121122121211221212111121112221121111211111111111111111111", "positions_angstrom": [[4.026, 0.804, 6.377], [5.123, 4.69, 16.749], [7.85, 9.579, 5.531], [8.395, 6.078, 10.139], [6.425, 9.243, 6.289], [7.815, 1.216, 8.745], [9.622, 6.257, 6.206], [5.628, 2.714, 9.024], [6.178, 1.84, 12.41], [3.155, 3.0, 13.061], [2.026, 3.098, 11.874], [0.784, 2.546, 5.686], [5.471, 4.987, 5.737], [0.204, 5.222, 5.506], [9.85, 6.064, 7.825], [6.374, 0.246, 12.094], [7.157, 2.516, 9.502], [1.689, 10.144, 9.878], [6.724, 6.075, 7.798], [7.294, 5.394, 9.21], [0.341, 7.74, 11.275], [3.442, 4.196, 10.225], [1.762, 7.039, 10.915], [9.876, 7.841, 5.859], [8.093, 5.905, 5.697], [4.55, 2.291, 12.514], [2.8, 4.302, 5.625], [1.184, 4.244, 7.699], [7.979, 7.337, 13.697], [7.032, 2.489, 11.149], [1.426, 6.367, 9.444], [2.21, 2.107, 9.351], [10.444, 1.525, 15.167], [4.765, 4.101, 9.298], [5.836, 5.128, 9.942], [3.598, 0.368, 7.91], [8.024, 10.09, 8.654], [4.222, 8.297, 11.808], [6.843, 2.171, 13.837], [4.524, 2.376, 6.221], [1.084, 0.961, 5.989], [5.212, 10.276, 5.905], [9.383, 9.387, 6.101], [0.344, 2.314, 13.744], [5.647, 8.532, 11.041], [1.882, 6.128, 12.306], [1.238, 4.073, 6.087], [2.177, 0.593, 8.699], [4.113, 4.438, 7.878], [6.958, 7.304, 14.911], [6.049, 7.687, 5.89], [4.373, 7.138, 12.923], [2.629, 0.649, 5.509], [8.056, 9.618, 10.245], [6.947, 9.362, 11.487], [6.734, 9.429, 7.891], [9.28, 9.691, 7.706], [1.032, 0.646, 7.577], [7.93, 3.848, 8.98], [0.546, 4.166, 10.034], [10.336, 1.515, 12.466], [10.432, 10.447, 5.408], [4.257, 4.004, 6.321], [5.446, 3.518, 15.723], [1.463, 6.551, 15.51], [2.038, 3.377, 10.287], [2.094, 2.105, 14.034], [0.467, 5.274, 8.719], [0.377, 10.456, 15.336], [4.442, 6.022, 16.049], [9.041, 5.886, 16.55], [6.55, 6.152, 6.204], [5.532, 9.694, 23.78], [7.998, 8.275, 22.438], [2.983, 9.818, 23.893], [6.693, 10.063, 15.945], [9.364, 9.732, 19.931], [9.155, 7.932, 17.999], [7.999, 6.31, 18.48], [0.006, 9.846, 23.936], [9.834, 1.271, 23.584], [9.541, 7.415, 14.18], [0.25, 8.142, 21.863], [3.929, 8.739, 18.285], [9.601, 4.609, 23.451], [10.204, 3.804, 13.835], [1.099, 8.204, 17.865], [1.838, 10.45, 16.137], [4.138, 6.372, 19.611], [6.275, 9.891, 20.096], [3.094, 6.475, 23.821], [8.022, 4.423, 22.267], [4.516, 4.43, 20.081], [0.598, 2.934, 23.73], [8.467, 6.301, 23.911], [6.754, 9.879, 22.21], [4.309, 0.867, 15.198], [8.589, 1.613, 19.226], [5.428, 4.9, 21.828], [10.201, 7.428, 16.098], [5.562, 1.219, 21.975], [5.386, 7.961, 19.668], [4.237, 8.157, 23.332], [1.927, 2.93, 22.204], [10.38, 1.031, 19.852], [2.75, 8.184, 21.918], [1.639, 9.881, 22.287], [6.155, 1.392, 17.845], [4.289, 0.971, 23.584], [0.129, 4.726, 19.739], [0.302, 4.782, 21.859], [9.659, 7.95, 23.488], [0.407, 6.361, 23.792], [5.428, 8.168, 21.716], [2.828, 4.722, 21.977], [0.242, 0.945, 21.913], [5.815, 1.661, 24.592], [6.13, 1.474, 15.728], [8.834, 4.371, 18.842], [8.685, 2.881, 24.292], [6.963, 6.249, 22.394], [10.488, 8.1, 19.663], [8.073, 0.791, 22.863], [6.831, 6.554, 20.224], [4.357, 4.858, 23.486], [2.997, 6.313, 14.102], [3.636, 9.648, 12.508], [3.384, 1.077, 18.23], [3.485, 8.388, 15.076], [3.513, 2.935, 23.655], [1.496, 9.854, 20.086], [4.04, 4.22, 17.892], [9.402, 6.447, 20.001], [5.586, 6.687, 23.768], [2.767, 1.066, 22.063], [1.72, 6.385, 22.223], [3.043, 10.141, 14.338], [6.54, 7.842, 17.981], [6.045, 4.214, 24.272], [1.209, 4.495, 18.055], [7.482, 2.971, 18.319], [6.064, 3.232, 19.745], [2.279, 9.945, 18.162], [6.874, 2.728, 23.353], [6.574, 4.963, 17.498], [5.471, 8.245, 16.051], [0.969, 9.899, 13.9], [0.158, 10.002, 11.509], [3.438, 2.878, 20.399], [9.832, 5.51, 11.916], [0.697, 2.855, 20.348], [0.721, 1.003, 18.095], [2.149, 2.583, 17.068], [3.138, 7.832, 10.691], [9.793, 9.523, 16.029], [4.941, 1.295, 19.751], [2.612, 6.401, 17.825], [7.935, 10.02, 17.959], [7.831, 8.564, 12.591], [3.371, 4.366, 13.878], [8.031, 4.349, 15.041], [1.407, 6.418, 20.062], [7.93, 2.53, 16.396], [7.904, 5.826, 13.059]]}, "structure_after_r2SCAN": {"cell_angstrom": [10.5, 10.5, 30.0], "elements": "Si Si O O Si O Si O Si Si O O O O O O Si O O Si O O Si O O O O O Si O O O O Si O O Si Si O O Si O Si Si O O Si Si O O O O O O Si O O O O O O O Si O O Si O Si Si O O Si O O O O O O Hf O Hf O O O Hf O O O O O O O Hf O O Hf O O O Hf O Hf Hf Hf Hf O Hf O Hf Hf O Hf O O O O O Hf O O Hf Hf O O Hf Hf O O O O O O O O O Hf Hf O O O Hf O Hf Hf O Sm O Nd O Nd O O Nd O O Sm Nd Nd O O Nd O O O", "tags": "01010000111000011101111001001111111001100001110001010110001110011110111022211112211121111122122211112122122121122121211221212111121112221121111211111111111111111111", "positions_angstrom": [[4.026, 0.804, 6.377], [5.117, 4.425, 16.454], [7.85, 9.579, 5.531], [8.475, 6.042, 10.107], [6.425, 9.243, 6.289], [7.815, 1.216, 8.745], [9.622, 6.257, 6.206], [5.628, 2.714, 9.024], [6.228, 1.698, 12.27], [3.23, 2.858, 12.952], [2.06, 2.981, 11.818], [0.784, 2.546, 5.686], [5.471, 4.987, 5.737], [0.204, 5.222, 5.506], [9.85, 6.064, 7.825], [6.416, 0.109, 11.943], [7.165, 2.528, 9.453], [1.724, 10.127, 9.87], [6.724, 6.075, 7.798], [7.332, 5.394, 9.2], [0.435, 7.684, 11.203], [3.465, 4.182, 10.231], [1.835, 6.983, 10.793], [9.876, 7.841, 5.859], [8.093, 5.905, 5.697], [4.596, 2.098, 12.412], [2.8, 4.302, 5.625], [1.184, 4.244, 7.699], [7.946, 7.082, 13.521], [7.076, 2.434, 11.084], [1.478, 6.36, 9.323], [2.205, 2.122, 9.297], [10.495, 1.331, 14.928], [4.784, 4.111, 9.292], [5.872, 5.123, 9.935], [3.598, 0.368, 7.91], [8.024, 10.09, 8.654], [4.363, 8.097, 11.578], [6.959, 2.002, 13.661], [4.524, 2.376, 6.221], [1.084, 0.961, 5.989], [5.212, 10.276, 5.905], [9.383, 9.387, 6.101], [0.387, 2.202, 13.549], [5.77, 8.371, 10.788], [1.96, 6.023, 12.147], [1.238, 4.073, 6.087], [2.177, 0.593, 8.699], [4.113, 4.438, 7.878], [7.002, 7.023, 14.789], [6.049, 7.687, 5.89], [4.526, 6.954, 12.701], [2.629, 0.649, 5.509], [8.155, 9.554, 10.21], [6.991, 9.218, 11.378], [6.734, 9.429, 7.891], [9.28, 9.691, 7.706], [1.032, 0.646, 7.577], [7.934, 3.846, 8.915], [0.572, 4.193, 10.053], [10.402, 1.435, 12.252], [10.432, 10.447, 5.408], [4.257, 4.004, 6.321], [5.45, 3.214, 15.464], [1.506, 6.289, 15.269], [2.054, 3.372, 10.257], [2.175, 1.984, 13.956], [0.467, 5.274, 8.719], [0.419, 10.245, 15.005], [4.444, 5.8, 15.814], [9.087, 5.612, 16.27], [6.55, 6.152, 6.204], [5.587, 9.386, 23.45], [8.052, 7.967, 22.107], [3.037, 9.51, 23.563], [7.056, 9.857, 15.674], [9.46, 9.435, 19.659], [9.218, 7.682, 17.69], [8.045, 6.051, 18.138], [0.06, 9.538, 23.606], [9.888, 0.963, 23.253], [9.56, 7.106, 13.887], [0.309, 7.826, 21.535], [4.007, 8.545, 17.978], [9.655, 4.301, 23.12], [10.237, 3.683, 13.685], [1.173, 7.911, 17.527], [1.885, 10.238, 15.789], [4.186, 6.082, 19.247], [6.399, 9.564, 19.78], [3.148, 6.168, 23.491], [8.076, 4.115, 21.936], [4.517, 4.136, 19.756], [0.652, 2.626, 23.4], [8.521, 5.993, 23.581], [6.808, 9.572, 21.88], [4.594, 0.216, 14.966], [8.636, 1.309, 18.946], [5.475, 4.592, 21.493], [10.255, 7.171, 15.821], [5.616, 0.911, 21.644], [5.43, 7.649, 19.343], [4.291, 7.85, 23.001], [1.981, 2.622, 21.874], [10.438, 0.748, 19.539], [2.804, 7.877, 21.587], [1.693, 9.573, 21.957], [6.257, 1.054, 17.559], [4.343, 0.663, 23.254], [0.165, 4.442, 19.409], [0.346, 4.499, 21.526], [9.714, 7.642, 23.158], [0.461, 6.053, 23.462], [5.461, 7.882, 21.383], [2.882, 4.415, 21.646], [0.311, 0.656, 21.595], [5.869, 1.354, 24.262], [6.309, 1.177, 15.489], [8.86, 4.095, 18.558], [8.739, 2.573, 23.962], [7.017, 5.942, 22.063], [10.565, 7.805, 19.337], [8.127, 0.483, 22.532], [6.874, 6.255, 19.904], [4.411, 4.55, 23.155], [3.093, 6.164, 13.897], [3.82, 9.471, 12.252], [3.377, 0.84, 17.788], [3.39, 8.139, 14.734], [3.568, 2.627, 23.324], [1.58, 9.582, 19.747], [4.008, 3.942, 17.572], [9.45, 6.176, 19.666], [5.64, 6.379, 23.438], [2.821, 0.759, 21.732], [1.775, 6.077, 21.893], [3.086, 9.912, 14.006], [6.606, 7.615, 17.688], [6.1, 3.906, 23.942], [1.223, 4.23, 17.718], [7.539, 2.69, 18.054], [6.05, 2.945, 19.404], [2.301, 9.685, 17.794], [6.929, 2.42, 23.022], [6.587, 4.7, 17.18], [5.465, 8.252, 15.758], [0.993, 9.756, 13.538], [0.062, 9.914, 11.298], [3.422, 2.595, 20.072], [9.93, 5.515, 11.909], [0.722, 2.572, 20.023], [0.734, 0.714, 17.765], [2.073, 2.314, 16.725], [3.244, 7.68, 10.492], [9.894, 9.246, 15.685], [4.914, 0.945, 19.405], [2.634, 6.085, 17.517], [7.957, 9.715, 17.819], [7.791, 8.388, 12.511], [3.497, 4.22, 13.721], [7.98, 4.158, 14.802], [1.465, 6.12, 19.72], [8.003, 2.329, 16.148], [7.862, 5.591, 12.854]]}, "notes_on_the_results": {"known_limit": "Where our DFT code holds a lanthanide's 4f shell in the core, it uses pslibrary's PAW files with an added f projector. That projector was set by agreement with VASP, so a repeat in VASP isn't wholly independent. "}, "run_times": ["melt and quench of 2 cells with the learned potential PET-MAD, 64 runs (164 atoms): 2,916 to 4,838 s each on 4 vCPUs (AMD EPYC, Intel Xeon).", "r²SCAN relaxation in our DFT code, 128 runs (164 atoms): 154 to 1,115 s each on 16 vCPUs (AMD EPYC, Intel Xeon).", "HSE06 single point in our DFT code, 4 runs (164 atoms): 474 to 1,267 s each on 16 vCPUs (AMD EPYC, Intel Xeon)."]}